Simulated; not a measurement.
{"formula": "YVMnGe2", "space_group": "I-4m2", "property": "electric field gradients and quadrupole couplings", "method": {"name": "r²SCAN", "program": "dft", "known_error": "In our tests on 74 crystals, none a known magnet or with a U, 83 quadrupole couplings lay typically 10% from the measured ones, but small ones can be far off, and in four salts with nearly degenerate d orbitals Fe's Mössbauer splittings were mostly 1.6 to 3 times too large."}, "notes": ["The gradients are for atoms at rest. Vzz is the tensor's principal value of largest size. A coupling is the size of eQVzz/h, for the isotope's tabulated quadrupole moment Q (Stone, IAEA, INDC(NDS)-0833, 2021).", "The gradients are those of the magnetic state, whose order, uneven filling of the orbitals or slight distortion can give a site a gradient or an asymmetry that the structure's symmetry forbids. Where it makes a site's atoms differ, the largest is given. An NQR line leaves out the hyperfine field of that order, which would split it.", "The remaining notes are on the crystal's structure and ground state.", "r²SCAN can give a metal moments that are too large, or that the real one lacks, and can choose the wrong order."], "caution": "Some of these results are doubtful; see the notes after them.", "structure": {"cell": {"a": 4.025, "c": 11.103}, "sites": [["Y", "2a", 0, 0, 0], ["V", "2c", 0, 0.5, 0.25], ["Mn", "2d", 0, 0.5, 0.75], ["Ge", "4e", 0, 0, 0.3879]], "relaxed_in": "r²SCAN", "starting_structure": "a calculated one from the Alexandria database"}, "values": {"sites": {"Y": {"Vzz_1e21_V_per_m2": -2.62, "asymmetry": 0.0}, "V": {"Vzz_1e21_V_per_m2": -0.09, "asymmetry": 0.0, "Vzz_axis": "along c", "isotope": "51V", "quadrupole_coupling_size_MHz": 0.109, "highest_NQR_line_MHz": 0.023}, "Mn": {"Vzz_1e21_V_per_m2": 2.27, "asymmetry": 0.0, "isotope": "55Mn", "quadrupole_coupling_size_MHz": 18.1, "highest_NQR_line_MHz": 5.44}, "Ge": {"Vzz_1e21_V_per_m2": 8.62, "asymmetry": 0.64, "isotope": "73Ge", "quadrupole_coupling_size_MHz": 40.8, "highest_NQR_line_MHz": 6.58}}}, "ground_state": {"method": "r²SCAN", "program": "dft", "energy_above_hull_meV_per_atom": 0, "magnetic_order": "ferrimagnetic"}, "notes_on_the_results": {"notes": ["At V, a coarser mesh of k-points changes the gradient by 18%.", "By Löwdin's projections, V's d orbitals hold 3.94 electrons, and dxy + dx²−y² − (dxz + dyz)/2 − dz² is 0.00, with z along the axis of Vzz. These counts move charge from anions to cations, so they compare only between sites with like neighbours, and to about 0.03 electron. A positive imbalance makes Vzz more positive, but uneven p orbitals, which aren't counted, often outweigh it.", "At Y, Mn and Ge, a coarser mesh of k-points may change the gradient by up to a quarter, or by 0.04 × 10²¹ V/m² where it is small."]}, "run_times": {"this_property": ["r²SCAN single point with electric field gradients (5 atoms, 4,608 k-points, spin-polarised): 71 s on 16 vCPUs (AMD EPYC).", "r²SCAN single point with electric field gradients (5 atoms, 2,048 k-points, spin-polarised): 2.4 min on 4 vCPUs (AMD EPYC).", "r²SCAN single point (5 atoms, 972 k-points, spin-polarised): 78 s on 4 vCPUs (AMD EPYC).", "Together these used 34 vCPU-minutes."]}}